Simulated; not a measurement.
{"title": "Inhibitor's displacement, on hydroxylated α-Al₂O₃(0001), with 15.3 bridging OH per nm²: first SiMe₃(NMe₂) binds at O–H and loses NMe₂ as HNMe₂; and in this step AlMe₃ monomer displaces the grafted silyl group, which leaves with Me", "sort": "inhibitor's displacement", "process": "Steps of this sort occur in area-selective deposition. These molecules and this surface are one of many combinations that were calculated for comparison, and need not be a working process.", "equation": "O–SiMe₃* + AlMe₃ → O–AlMe₂* + SiMe₄", "notation": "A star marks what is bound to the surface. The atoms before a grafted atom count the surface's hydrogens that its ligands have taken, and it may be bonded to more. Me is methyl and NMe₂ is dimethylamido. AlMe₃ arrives as a monomer. Such compounds can form dimers or chains, and the energies leave out what it takes to part those.", "surface": "hydroxylated α-Al₂O₃(0001), with 15.3 bridging OH per nm², carrying the product of O–H* + SiMe₃(NMe₂) → O–SiMe₃* + HNMe₂. Its Si atom is bonded to one O of the face's own", "molecules": ["SiMe₃(NMe₂), (dimethylamino)trimethylsilane (DMATMS)", "AlMe₃, trimethylaluminium (TMA)"], "series": [{"series": "on several surfaces: first SiMe₃(NMe₂) binds at X–H and loses NMe₂ as HNMe₂; and in this step AlMe₃ monomer displaces the grafted silyl group, which leaves with Me", "what_changes": "the surface", "here": "hydroxylated α-Al₂O₃(0001), with 15.3 bridging OH per nm²"}, {"series": "on hydroxylated α-Al₂O₃(0001), with 15.3 bridging OH per nm²: first SiMe₃(NMe₂) binds at O–H and loses NMe₂ as HNMe₂; and in this step a precursor of Al displaces the grafted silyl group, which leaves with Me", "what_changes": "the rest of the precursor", "here": "AlMe₃ monomer"}], "method": {"slab": "The slab was cut from the bulk crystal, with 4 Al–O₃–Al layers, of which the lowest is held. Each outer Al was replaced by three H. Its back is bare and relaxed. The cell has r²SCAN+rVV10's own lattice constants. For this record DFT relaxed all but the 35 held atoms of the slab's 166 (Al₄₉SiC₃H₂₉O₈₄), in a periodic cell of 12.58 by 12.58 Å at 120° (1.37 nm²) that is 25 Å high.", "dft": "Plane-wave PAW DFT in our DFT code, with a cutoff of 540 eV (around which the plane waves fade out), the Γ point alone, Gaussian smearing of 0.01 eV and a dipole correction. Each gas is one molecule in a box, at the same cutoff. Structures were converged on r²SCAN+rVV10's own forces, to 0.03 eV/Å unless a doubt says otherwise, by our optimiser, in which a learned potential only chooses the next point. Each energy is then a single point with a search for lower electronic states, magnetic ones included. The values in HSE06-D3(BJ), rev-vdW-DF2, RPBE and ωB97M-V are such single points on r²SCAN+rVV10's structures, and not those methods' own minima or saddles. RPBE has no dispersion term, so can put a state that dispersion binds, as it does a large adsorbed molecule, far too high.", "search": "Paths were searched with the potential PET-MAD (PET-MAD-S 1.6, learned from r²SCAN without spin), with D3(BJ) added. From 2 choices of reacting atoms it relaxed 224 poses with the bonds half made, tried to climb from 33 of them to saddles, and drove the bonds from 52 other starts, and found 5 paths, repeats included. A second learned potential made 94 further searches for saddles and relaxed 200 poses of the adsorbed gas. 5 of the lowest paths were then tried in DFT. The record gives one that runs downhill from the gas if there is one, and otherwise the lowest, preferring those without side reactions. Each saddle has a negative curvature in DFT, and was followed down on both sides. A lower path, or another reaction altogether, may exist. Any barrier between the gas and the path's start wasn't searched for in DFT.", "zero_point_terms": "They are harmonic, from the vibrations of 14 atoms at and around the reacting bonds, with all the others held. Each is for r²SCAN+rVV10's own states, and needn't suit a method whose value is between others. None is given for a value whose free molecule isn't wholly among those atoms.", "warnings": "The optimiser's points go through the program's interface for dynamics, which can warn of a trajectory's energy whenever the search jumps to an unrelated structure. A real change of electronic state at a given structure shows against its single point, and is then listed as a doubt."}, "known_errors": ["This sort of step hasn't been checked against measurements. Where 17 of our saddles' energies from the gas were set against experiments, mostly for small molecules on silicon and metals, r²SCAN+rVV10 was off by 0.38 eV on average (70% of their mean size), and too low in 16. On the same structures the error was 0.30 eV (55%) in rev-vdW-DF2, 0.28 eV (51%) in RPBE.", "In 97 random steps of this kind, searched with one potential, a second search with twice the tries found a path more than 0.1 eV lower, or one with no barrier, in 16, where barriers averaged 0.9 eV. Three slower ones hadn't ended, and neither search can find a mechanism that wasn't among its routes.", "On our structures, mostly of non-metals, VASP's single points repeated 133 of r²SCAN+rVV10's barriers to 0.008 eV on average (1% of their mean size), and 159 reaction energies to 0.012 eV (1%). A finer k-mesh moved such values by under 0.01 eV on average (under 1%), and by 0.17 eV at most.", "Energies are electronic ones, extrapolated to no smearing, with no zero-point, thermal or entropy terms and no spin–orbit coupling. They hold for this slab and coverage, and the slab's size wasn't varied for this case."], "doubts": ["Some of these results are doubtful; see the notes after them."], "reacting_bonds": {"site_and_mechanism": "across the silyl group's Si–O bond", "bonds_to_form": ["Al167–O114", "Si154–C168"], "bonds_to_break": ["Si154–O114"], "bonds_free_to_break_or_stay": ["Al167–C168"]}, "outcome": "Two saddles were found on the path.", "values": [{"quantity": "barrier, with further reactions", "definition": "The energy of saddle 1 less that of the adsorbed complex. It's the path's largest rise from a minimum to a later saddle. The path itself starts 0.47 eV above the latter, and no barrier between those two was calculated. It isn't that of the equation as written, since other bonds have changed too (in saddle 1, Al100–O114 parted).", "eV": {"r²SCAN+rVV10": 2.18, "HSE06-D3(BJ)": 2.18, "rev-vdW-DF2": 2.08, "RPBE": 2.02, "ωB97M-V": 2.23}, "agreement": "The slab's 4 methods with dispersion span 0.15 eV, or 7% of r²SCAN+rVV10's value.", "zero_point_term_to_add_eV": {"r²SCAN+rVV10": -0.03}}, {"quantity": "saddle's energy from the gas, with further reactions", "definition": "The energy of saddle 1 less that of the reactants apart. It's negative where the saddle lies below the gas's level. It isn't that of the equation as written, since other bonds have changed too (in saddle 1, Al100–O114 parted).", "eV": {"r²SCAN+rVV10": 1.51, "HSE06-D3(BJ)": 1.45, "rev-vdW-DF2": 1.61, "RPBE": 2.92, "ωB97M-V": 1.56}, "agreement": "The slab's 4 methods with dispersion agree on the sign, and span 0.16 eV, or 11% of r²SCAN+rVV10's value. RPBE, without dispersion, has the same sign as r²SCAN+rVV10."}, {"quantity": "reverse barrier, with further reactions", "definition": "The energy of saddle 1 less that of the path's end. It's the largest such rise on the way back from the path's end. It isn't that of the equation as written, since other bonds have changed too (in saddle 1, Al100–O114 parted).", "eV": {"r²SCAN+rVV10": 3.08, "HSE06-D3(BJ)": 3.15, "rev-vdW-DF2": 3.09, "RPBE": 3.95, "ωB97M-V": 3.11}, "agreement": "The slab's 4 methods with dispersion span 0.07 eV, or 2% of r²SCAN+rVV10's value.", "zero_point_term_to_add_eV": {"r²SCAN+rVV10": -0.04}}, {"quantity": "largest rise, with further reactions", "definition": "Each method's own largest rise from one state to a later one, between the reactants and the products, among the states that it calculated. In r²SCAN+rVV10 it's from the adsorbed complex to saddle 1. It isn't that of the equation as written, since other bonds have changed too (in saddle 1, Al100–O114 parted).", "eV": {"r²SCAN+rVV10": 2.18, "HSE06-D3(BJ)": 2.18, "rev-vdW-DF2": 2.08, "RPBE": 2.92, "ωB97M-V": 2.23}, "agreement": "The slab's 4 methods with dispersion span 0.15 eV, or 7% of r²SCAN+rVV10's value.", "zero_point_term_to_add_eV": {"r²SCAN+rVV10": -0.03}}, {"quantity": "adsorption energy", "definition": "The energy of the adsorbed complex less that of the reactants apart. It's negative where the gas binds, before it reacts. Only places near the reacting sites were searched.", "eV": {"r²SCAN+rVV10": -0.67, "HSE06-D3(BJ)": -0.73, "rev-vdW-DF2": -0.47, "RPBE": 0.9, "ωB97M-V": -0.67}, "agreement": "The slab's 4 methods with dispersion agree on the sign, and span 0.26 eV, or 39% of r²SCAN+rVV10's value. RPBE, without dispersion, has the opposite sign to r²SCAN+rVV10."}, {"quantity": "reaction energy", "definition": "The energy of the products apart less that of the reactants apart. It's negative where the step releases energy. The surface after was relaxed from this path's end, and may not be in its lowest form.", "eV": {"r²SCAN+rVV10": -1.1, "HSE06-D3(BJ)": -1.1, "rev-vdW-DF2": -1.04, "RPBE": -1.28, "ωB97M-V": -1.02}, "agreement": "The slab's 4 methods with dispersion agree on the sign, and span 0.08 eV, or 7% of r²SCAN+rVV10's value. RPBE, without dispersion, has the same sign as r²SCAN+rVV10."}, {"quantity": "reaction energy to the lowest product found", "definition": "The same equation's energy, to the lowest product of a separate search over sites and conformers, which a learned potential proposed and DFT relaxed. No path to that product was calculated. This case's series take this value. Its route or site, before it relaxed: across the silyl group's Si–O bond. In it O114 is bonded to Al167, Al110 and Al100; Al167 is bonded to O114, O128, C176 and C172.", "eV": {"r²SCAN+rVV10": -1.39, "HSE06-D3(BJ)": -1.41, "rev-vdW-DF2": -1.34, "RPBE": -1.53, "ωB97M-V": -1.3}, "agreement": "The slab's 4 methods with dispersion agree on the sign, and span 0.11 eV, or 8% of r²SCAN+rVV10's value. RPBE, without dispersion, has the same sign as r²SCAN+rVV10."}, {"quantity": "reaction energy before anything leaves", "definition": "The energy of the path's end less that of the reactants apart.", "eV": {"r²SCAN+rVV10": -1.57, "HSE06-D3(BJ)": -1.69, "rev-vdW-DF2": -1.48, "RPBE": -1.03, "ωB97M-V": -1.55}, "agreement": "The slab's 4 methods with dispersion agree on the sign, and span 0.21 eV, or 13% of r²SCAN+rVV10's value. RPBE, without dispersion, has the same sign as r²SCAN+rVV10."}, {"quantity": "desorption energy of what leaves", "definition": "The energy of the products apart less that of the path's end. It includes the surface's relaxation afterwards, and no barrier to it was searched for.", "eV": {"r²SCAN+rVV10": 0.48, "HSE06-D3(BJ)": 0.59, "rev-vdW-DF2": 0.44, "RPBE": -0.25, "ωB97M-V": 0.52}, "agreement": "The slab's 4 methods with dispersion agree on the sign, and span 0.15 eV, or 31% of r²SCAN+rVV10's value. RPBE, without dispersion, has the opposite sign to r²SCAN+rVV10."}], "notes": ["No rate is given, since the barrier or the vibrations that were calculated don't support one."], "states": {"about": "All of these are r²SCAN+rVV10's, unless a key names another method. An atom's number is its place in the cell, and a bonded neighbour is any atom within about 1.3 times the sum of the covalent radii, which at a saddle can be a mere contact. Energies count from the surface before the step, with any arriving gas far away. An imaginary wavenumber is from DFT's curvature along a direction that the optimiser's model gave, so its size is a lower limit. Stiff vibrations are the harmonic ones above 1300 cm⁻¹, of the atoms around the reacting bonds alone. A slab's gap and edges are those of the whole thin slab at its k-points, surface states and underside included, so they aren't the material's own. Where a molecule has no bound empty level, its LUMO is a state of its box. The dipole is the whole cell's, and is positive where its positive end is on top.", "in_order": [{"state": "the surface before the step", "is": "a minimum", "lengths_Å": {"Si154–O114": 1.65}, "bonded_neighbours_Å": {"O114": "Si154 1.65, Al110 1.85, Al100 2.07", "Si154": "O114 1.65, C163 1.88, C159 1.88, C155 1.89"}, "bader_charges_e": {"O114": -1.7, "Si154": 3.05}, "gap_eV": {"r²SCAN+rVV10": 5.03, "HSE06-D3(BJ)": 5.72}, "band_edges_from_the_vacuum_eV": {"r²SCAN+rVV10": {"highest_filled": -5.69, "lowest_empty": -0.66}, "HSE06-D3(BJ)": {"highest_filled": -6.45, "lowest_empty": -0.73}}, "dipole_e_Å": 0.74}, {"state": "the arriving gas", "is": "a molecule of AlC₃H₉", "lengths_Å": {"Al167–C168": 1.95}, "stiff_vibrations_per_cm": [1443, 1446, 3005, 3067, 3098], "bonded_neighbours_Å": {"Al167": "C168 1.95, C172 1.95, C176 1.95", "C168": "H171 1.09, H170 1.09, H169 1.10, Al167 1.95"}, "bader_charges_e": {"Al167": 2.35, "C168": -0.75}, "homo_lumo_gap_eV": {"r²SCAN+rVV10": 5.74, "HSE06-D3(BJ)": 6.39}}, {"state": "the adsorbed complex", "is": "a minimum off the path, the lowest that was found with the gas whole, which may lie at another site", "energy_eV": -0.67, "lengths_Å": {"Al167–C168": 2.03, "Al167–O133": 1.97, "Al167–H145": 2.28}, "stiff_vibrations_per_cm": [1443, 1461, 2983, 3040, 3067], "bonded_neighbours_Å": {"O133": "H148 0.98, Al107 1.91, Al167 1.97, Al105 2.18", "H145": "O126 0.98", "Al167": "O133 1.97, C176 1.98, C172 1.99, C168 2.03", "C168": "H171 1.09, H170 1.10, H169 1.10, Al167 2.03"}, "bader_charges_e": {"O133": -1.54, "H145": 0.58, "Al167": 2.42, "C168": -0.69, "sum over the atoms from the gas": 0.08}, "gap_eV": {"r²SCAN+rVV10": 5.01, "HSE06-D3(BJ)": 5.58}, "dipole_e_Å": 0.23, "other_bonds_since_the_reactants": "O133–Al167 formed"}, {"state": "the path's start", "is": "a minimum", "energy_eV": -0.19, "lengths_Å": {"Al167–O114": 1.82, "Si154–C168": 3.8, "Si154–O114": 1.63, "Al167–C168": 1.98}, "other_bonds_since_the_reactants": "Al100–O114 and Al110–O114 parted"}, {"state": "saddle 1", "is": "a saddle", "energy_eV": 1.51, "lengths_Å": {"Al167–O114": 1.95, "Si154–C168": 2.36, "Si154–O114": 1.72, "Al167–C168": 2.19}, "angles_deg": {"Si154–O114–Al167": 95, "C168–Al167–O114": 96, "O114–Si154–C168": 97, "Al167–C168–Si154": 73}, "imaginary_wavenumber_per_cm": 136, "stiff_vibrations_per_cm": [1460, 1472, 2994, 3039, 3106], "bonded_neighbours_Å": {"O114": "Si154 1.72, Al167 1.95, Al110 2.02", "Si154": "O114 1.72, C163 1.91, C159 1.93, C155 1.97, C168 2.36", "Al167": "O114 1.95, O129 2.12, C172 2.01, C176 2.05, C168 2.19", "C168": "H171 1.09, H170 1.10, H169 1.10, Al167 2.19, Si154 2.36"}, "bader_charges_e": {"O114": -1.71, "Si154": 2.96, "Al167": 2.45, "C168": -0.66}, "gap_eV": {"r²SCAN+rVV10": 3.75, "HSE06-D3(BJ)": 4.28}, "dipole_e_Å": -0.12, "other_bonds_since_the_reactants": "O129–Al167 formed, and Al100–O114 parted"}, {"state": "intermediate 1", "is": "a minimum", "energy_eV": 1.19, "lengths_Å": {"Al167–O114": 1.81, "Si154–C168": 1.94, "Si154–O114": 1.87, "Al167–C168": 3.05}, "other_bonds_since_the_reactants": "O129–Al167 formed, and Al100–O114 parted"}, {"state": "saddle 2", "is": "a saddle", "energy_eV": 1.21, "lengths_Å": {"Al167–O114": 1.79, "Si154–C168": 1.94, "Si154–O114": 2.07, "Al167–C168": 3.28}, "angles_deg": {"Si154–O114–Al167": 102, "C168–Al167–O114": 78, "O114–Si154–C168": 116, "Al167–C168–Si154": 64}, "imaginary_wavenumber_per_cm": 91, "stiff_vibrations_per_cm": [1454, 1468, 3009, 3081, 3118], "bonded_neighbours_Å": {"O114": "Al167 1.79, Al110 1.97, Si154 2.07", "Si154": "C168 1.94, C163 1.94, C159 1.95, C155 1.96, O114 2.07", "Al167": "O114 1.79, O129 1.88, C172 1.98, C176 2.00", "C168": "H171 1.09, H170 1.09, H169 1.10, Si154 1.94"}, "bader_charges_e": {"O114": -1.68, "Si154": 2.92, "Al167": 2.46, "C168": -0.67}, "gap_eV": {"r²SCAN+rVV10": 3.39, "HSE06-D3(BJ)": 3.94}, "dipole_e_Å": -0.25, "other_bonds_since_the_reactants": "O129–Al167 formed, and Al100–O114 parted"}, {"state": "the path's end", "is": "a minimum", "energy_eV": -1.57, "lengths_Å": {"Al167–O114": 1.77, "Si154–C168": 1.87, "Si154–O114": 5.97, "Al167–C168": 7.01}, "stiff_vibrations_per_cm": [1455, 1456, 3021, 3094, 3098], "bonded_neighbours_Å": {"O114": "Al167 1.77, Al110 1.81, Al100 1.93", "Si154": "C168 1.87, C163 1.87, C159 1.88, C155 1.88", "Al167": "O114 1.77, O129 1.96, C176 1.99, C172 1.99", "C168": "H170 1.09, H171 1.09, H169 1.09, Si154 1.87"}, "bader_charges_e": {"O114": -1.71, "Si154": 2.94, "Al167": 2.47, "C168": -0.73}, "gap_eV": {"r²SCAN+rVV10": 4.84, "HSE06-D3(BJ)": 5.44}, "dipole_e_Å": 0.42, "other_bonds_since_the_reactants": "O129–Al167 formed"}, {"state": "the surface after the step", "is": "a minimum", "lengths_Å": {"Al167–O114": 1.77}, "bonded_neighbours_Å": {"O114": "Al167 1.77, Al110 1.81, Al100 1.93", "Al167": "O114 1.77, O129 1.97, C176 1.99, C172 1.99"}, "bader_charges_e": {"O114": -1.71, "Al167": 2.47}, "gap_eV": {"r²SCAN+rVV10": 4.88, "HSE06-D3(BJ)": 5.48}, "band_edges_from_the_vacuum_eV": {"r²SCAN+rVV10": {"highest_filled": -5.79, "lowest_empty": -0.91}, "HSE06-D3(BJ)": {"highest_filled": -6.42, "lowest_empty": -0.94}}, "dipole_e_Å": 0.41, "other_bonds_since_the_reactants": "O129–Al167 formed"}, {"state": "the leaving gas", "is": "a molecule of SiC₄H₁₂", "lengths_Å": {"Si154–C168": 1.87}, "stiff_vibrations_per_cm": [1455, 1455, 3021, 3096, 3097], "bonded_neighbours_Å": {"Si154": "C168 1.87, C155 1.87, C163 1.87, C159 1.87", "C168": "H169 1.09, H171 1.09, H170 1.09, Si154 1.87"}, "bader_charges_e": {"Si154": 2.94, "C168": -0.72}, "homo_lumo_gap_eV": {"r²SCAN+rVV10": 7.07, "HSE06-D3(BJ)": 7.35}}]}, "structures": {"about": "Positions in Å of the reacting groups and the atoms that hold them, with the vacuum along +z. The slab is periodic in its plane, so two bonded atoms may be printed a cell apart. The minima and saddles are r²SCAN+rVV10's.", "the path's start": "Al100 1.82 5.09 11.21; Al110 2.79 7.92 11.61; O114 -0.08 9.43 15.37; O129 2.25 9.27 12.64; Si154 0.01 7.91 15.96; C155 1.27 6.93 14.95; H156 2.27 7.36 15.09; H157 1.32 5.89 15.28; H158 1.05 6.95 13.88; C159 0.58 7.79 17.73; H160 -0.11 8.25 18.43; H161 1.55 8.26 17.88; H162 0.68 6.73 18.00; C163 -1.67 7.08 15.83; H164 -1.86 6.73 14.81; H165 -2.46 7.77 16.13; H166 -1.73 6.20 16.48; Al167 0.17 11.06 16.13; C168 0.16 11.04 18.11; H169 -0.75 10.61 18.54; H170 0.17 12.09 18.44; H171 1.01 10.55 18.59; C172 1.98 11.70 15.46; H173 2.55 11.97 16.35; H174 1.94 12.60 14.83; H175 2.55 10.92 14.94; C176 -1.31 12.29 15.53; H177 -1.82 11.95 14.62; H178 -2.08 12.38 16.31; H179 -0.93 13.32 15.37", "saddle 1": "Al100 1.81 5.07 11.20; Al110 2.69 7.79 11.89; O114 1.92 7.19 13.66; O129 2.32 9.41 12.69; Si154 1.89 6.15 15.03; C155 1.66 4.20 15.17; H156 2.44 3.59 14.71; H157 1.81 4.12 16.26; H158 0.68 3.73 15.01; C159 3.77 5.91 15.40; H160 4.37 6.82 15.34; H161 4.17 5.16 14.70; H162 3.91 5.52 16.41; C163 0.07 6.40 15.58; H164 -0.59 5.89 14.87; H165 -0.23 7.45 15.64; H166 -0.11 5.95 16.56; Al167 2.12 8.82 14.71; C168 2.26 7.82 16.65; H169 1.96 6.92 17.20; H170 1.67 8.60 17.14; H171 3.30 7.98 16.94; C172 3.80 9.81 15.21; H173 4.70 9.18 15.28; H174 3.64 10.16 16.23; H175 4.07 10.69 14.62; C176 0.55 10.03 15.23; H177 -0.42 10.21 14.75; H178 0.28 9.73 16.25; H179 0.99 11.04 15.36", "saddle 2": "Al100 1.80 5.06 11.22; Al110 2.69 7.75 11.90; O114 1.98 7.22 13.65; O129 2.37 9.45 12.64; Si154 2.01 5.97 15.30; C155 1.93 4.03 15.48; H156 2.74 3.52 14.96; H157 2.06 3.82 16.55; H158 0.98 3.55 15.21; C159 3.95 5.89 15.19; H160 4.47 6.86 15.22; H161 4.36 5.29 14.39; H162 4.23 5.40 16.13; C163 0.07 6.13 15.27; H164 -0.47 5.56 14.52; H165 -0.29 7.17 15.21; H166 -0.24 5.74 16.25; Al167 2.13 8.84 14.40; C168 2.10 6.86 17.02; H169 2.03 6.04 17.75; H170 1.27 7.53 17.25; H171 3.04 7.37 17.23; C172 3.75 9.47 15.36; H173 4.68 8.91 15.23; H174 3.57 9.49 16.44; H175 3.95 10.50 15.07; C176 0.64 9.80 15.33; H177 -0.43 9.80 15.09; H178 0.69 9.41 16.35; H179 0.92 10.86 15.44", "the path's end": "Al100 1.79 5.21 11.48; Al110 2.71 7.72 11.65; O114 1.62 6.71 12.69; O129 2.29 9.15 12.85; Si154 2.56 2.21 16.49; C155 2.81 0.44 15.91; H156 3.21 0.35 14.89; H157 3.54 -0.07 16.55; H158 1.88 -0.13 15.96; C159 3.95 3.31 15.87; H160 4.04 4.20 16.48; H161 3.75 3.64 14.85; H162 4.92 2.79 15.90; C163 0.93 2.88 15.85; H164 0.87 2.76 14.77; H165 0.83 3.94 16.09; H166 0.08 2.35 16.29; Al167 1.79 7.74 14.12; C168 2.54 2.22 18.37; H169 1.73 1.60 18.75; H170 2.40 3.23 18.75; H171 3.48 1.83 18.77; C172 3.35 7.43 15.31; H173 3.85 6.47 15.12; H174 3.04 7.40 16.36; H175 4.13 8.20 15.26; C176 0.21 8.13 15.26; H177 -0.70 7.61 14.95; H178 0.42 7.80 16.28; H179 -0.06 9.19 15.38"}, "notes_on_the_results": {"doubts": ["The path's start lies 0.47 eV above the adsorbed complex. No path up to it was converged, so a higher saddle may lie there. Or a much easier way may start from that complex.", "By the path's start, Al100–O114 and Al110–O114 parted too. The equation doesn't show that, and the energies include it."]}, "run_times": ["search for the lowest product with the learned potential PET-MAD and D3(BJ), 2 runs (176 to 179 atoms): 597 to 806 s each on 16 vCPUs (AMD EPYC).", "first guesses at the step's saddles with the learned potential PET-MAD and D3(BJ), 2 runs (176 to 179 atoms): 405 to 774 s each on 16 vCPUs (Intel Xeon).", "relaxations with a learned potential, and not DFT, 3 runs (162 to 179 atoms): 24 to 37 s each on one shared H100.", "checks of the proposed structures with the learned potential PET-MAD and D3(BJ), 3 runs (176 to 179 atoms): 84 to 111 s each on 8 vCPUs (AMD EPYC, Intel Xeon).", "r²SCAN+rVV10 relaxation in our DFT code, with the learned potential PET-MAD choosing the steps, 15 runs (154 to 179 atoms): 35 to 154 s each on 16 vCPUs (AMD EPYC, Intel Xeon).", "r²SCAN+rVV10 single point in our DFT code, with a search for lower electronic states, 20 runs (154 to 179 atoms): 46 to 191 s each on 16 vCPUs (AMD EPYC, Intel Xeon).", "r²SCAN+rVV10 relaxation of a molecule in our DFT code, with the learned potential PET-MAD choosing the steps, 3 runs (13 to 22 atoms): 27 to 39 s each on 8 vCPUs (AMD EPYC, Intel Xeon).", "r²SCAN+rVV10 single point of a molecule in our DFT code, with a search for lower electronic states, 3 runs (13 to 22 atoms): 34 to 152 s each on 8 vCPUs (AMD EPYC, Intel Xeon).", "search for the step's paths with the learned potential PET-MAD and D3(BJ) (179 atoms): 29,486 s on 16 vCPUs (AMD EPYC).", "searches for saddles and their ends with a learned potential, and not DFT, 2 runs (179 atoms): 19 to 829 s each on one shared H100.", "r²SCAN+rVV10 search for saddles and their ends in our DFT code, with the learned potential PET-MAD choosing the steps (179 atoms): 1,593 s on 16 vCPUs (AMD EPYC).", "rev-vdW-DF2 single point in our DFT code, with a search for lower electronic states, 2 runs (162 to 166 atoms): 46 to 60 s each on 16 vCPUs (AMD EPYC).", "RPBE single point in our DFT code, with a search for lower electronic states, 2 runs (162 to 166 atoms): 34 to 36 s each on 16 vCPUs (AMD EPYC).", "HSE06-D3(BJ) single point in our DFT code, with a search for lower electronic states (162 atoms): 164 s on 16 vCPUs (AMD EPYC).", "ωB97M-V single point in our DFT code, with a search for lower electronic states (162 atoms): 799 s on 16 vCPUs (AMD EPYC).", "rev-vdW-DF2 single point of a molecule in our DFT code, with a search for lower electronic states, 2 runs (13 to 17 atoms): 18 to 23 s each on 8 vCPUs (AMD EPYC).", "RPBE single point of a molecule in our DFT code, with a search for lower electronic states, 2 runs (13 to 17 atoms): 9 s each on 8 vCPUs (AMD EPYC).", "HSE06-D3(BJ) single point of a molecule in our DFT code, with a search for lower electronic states, 2 runs (13 to 17 atoms): 23 to 90 s each on 8 vCPUs (AMD EPYC, Intel Xeon).", "ωB97M-V single point of a molecule in our DFT code, with a search for lower electronic states, 2 runs (13 to 17 atoms): 65 to 71 s each on 8 vCPUs (AMD EPYC).", "HSE06-D3(BJ) single point in our DFT code, with a search for lower electronic states (166 atoms): 13 s on one H200.", "ωB97M-V single point in our DFT code, with a search for lower electronic states (166 atoms): 23 s on one H100.", "rev-vdW-DF2 single points on 5 structures in our DFT code, with a search for lower electronic states (179 atoms): 200 s on 16 vCPUs (AMD EPYC).", "RPBE single points on 5 structures in our DFT code, with a search for lower electronic states (179 atoms): 215 s on 16 vCPUs (Intel Xeon).", "HSE06-D3(BJ) single points on 5 structures in our DFT code, with a search for lower electronic states (179 atoms): 2,326 s on 16 vCPUs (Intel Xeon).", "ωB97M-V single points on 5 structures in our DFT code, with a search for lower electronic states (179 atoms): 4,258 s on 16 vCPUs (Intel Xeon).", "r²SCAN+rVV10 force constants by finite differences in our DFT code, 6 runs (162 to 179 atoms): 270 to 755 s each on 16 vCPUs (AMD EPYC, Intel Xeon).", "r²SCAN+rVV10 force constants by finite differences in our DFT code, 2 runs (13 to 17 atoms): 153 to 182 s each on 8 vCPUs (AMD EPYC)."]}